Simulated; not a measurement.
{"formula": "Ca2Mg2Zn", "space_group": "R-3m", "property": "orbital make-up of the electronic states", "method": {"name": "r²SCAN, with Löwdin's projections of the states", "program": "our DFT code", "known_error": "In our tests on 61 crystals, our DFT code and VASP agreed within 0.05 eV on a centre and 1 point on a share nine times in ten, but another choice of orbitals often changes a share by 10 to 60% of itself, and typically moves a centre by 0.1 eV, or by 0.3 for an early metal's d and 0.7 for a metal's p."}, "notes": ["Our DFT code projects the states on free atoms' orbitals, made orthogonal by Löwdin's method, and our own script averages over energy, so counts and shares are approximate.", "A shell's centre is the mean energy of the middle 80% of its filled states, over all its element's atoms, and its marks are the means around their 10% and 90% points. Its count includes its share of the bonds, so a formally empty shell has one too.", "In our tests against measurement (in arXiv:1505.05245 and arXiv:2007.11150), r²SCAN put the d states of Zn and Cd 1.6 to 3.2 eV too high.", "Energies are from the Fermi level, and states are counted down to −17 eV. A shell may have gaps between its marks, so its centre is a mean and needn't be a level. Weight in a distant band can pull a mark far out, and the centre too.", "Densities of states are of both spins, and are converged to about 5%, except beside narrow peaks and in dips. Those at the Fermi level are averaged over about 0.1 eV, so beside a steep edge they take in its tail.", "The empty d shell of Ca is projected on for the shares, and not for the counts.", "The d shell of Ca is wide enough to take in part of the neighbours' states, so its weight at the Fermi level can be too high."], "caution": "Some of these results are doubtful; see the notes after them.", "values": {"filled_shells": {"Zn 3d": {"electrons_per_atom": 10.0, "centre_eV": -7.36, "lower_mark_eV": -7.4, "upper_mark_eV": -7.3}}, "states_at_the_fermi_level_per_eV_per_atom": 0.64, "mean_states_per_eV_per_atom_in_ranges_from_the_fermi_level": {"−1.5 to 0 eV": 0.51, "−0.3 to 0 eV": 0.48, "0 to 0.3 eV": 0.64, "0 to 1.5 eV": 0.71}, "shares_at_the_fermi_level_percent": {"Ca 3d": 45, "the rest": 55}, "states_at_the_fermi_level_per_eV_per_atom_of_its_element": {"Ca 3d": 0.72, "Zn 3d": 0.005}}, "structure": {"cell": {"a": 5.322, "c": 16.459}, "sites": [["Ca", "6c", 0, 0, 0.3895], ["Mg", "6c", 0, 0, 0.1684], ["Zn", "3a", 0, 0, 0]], "relaxed_in": "r²SCAN", "starting_structure": "a calculated one from the Alexandria database"}, "ground_state": {"method": "r²SCAN", "program": "our DFT code", "energy_above_hull_meV_per_atom": 67, "magnetic_order": "none"}, "notes_on_the_results": {"notes": ["Within 1.5 eV of the Fermi level the density of states, per eV and atom and averaged over about 0.1 eV, is highest (0.81) at +0.55 eV. Within 1.5 eV of the Fermi level it is lowest (0.38) at the lower end of that range.", "The rest of the states lies in shells that aren't named, such as most elements' outer s, or in no orbital, as between the atoms. At the Fermi level it is so large that the named shells are a poor description. Most metals' empty p shells aren't projected on, so their neighbours' counts and shares take in part of that weight."]}, "run_times": {"this_property": ["Our DFT code, r²SCAN single point with density of states, 2 runs (5 atoms, 8×8×8 k-mesh, 15×15×15 k-mesh for the density of states): 7 to 10 s each on 16 vCPUs (AMD EPYC).", "Of these, the runs added for the analysis of the shells (methods run: r²SCAN) used 2.7 vCPU-minutes.", "Of these, the runs added for the analysis of the Fermi level (methods run: r²SCAN) used 1.9 vCPU-minutes.", "A calculation may also rest on runs that weren't added for it."]}}